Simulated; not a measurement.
{"formula": "Ge", "space_group": "Fd-3m", "property": "infrared spectrum", "method": {"name": "r²SCAN, from the harmonic vibrations at Γ and the Born charges", "program": "dft", "known_error": "In our tests of r²SCAN on 200 measured infrared and Raman lines of 41 crystals, half of the frequencies were within 1.6% and nine in ten within 7%, soft ones worst, but no intensity was compared with a measurement."}, "notes": ["Only a few kinds of bond are examined in naming a mode's motion, so it may also stretch others."], "values": {"infrared_active_lines": 7, "strongest_line_cm-1": 156, "its_intensity_km_per_mol": 0.27, "total_intensity_km_per_mol": 0.5, "highest_polar_longitudinal_frequency_cm-1": 281, "lines": [{"frequency_cm-1": 70, "symmetry": "T2g", "relative_intensity": null, "raman_active": true}, {"frequency_cm-1": 77, "symmetry": "T1g", "relative_intensity": null, "raman_active": false}, {"frequency_cm-1": 78, "symmetry": "Eg", "relative_intensity": null, "raman_active": true}, {"frequency_cm-1": 88, "symmetry": "T2u", "relative_intensity": null, "raman_active": false}, {"frequency_cm-1": 88, "symmetry": "T1g", "relative_intensity": null, "raman_active": false}, {"frequency_cm-1": 95, "symmetry": "Eu", "relative_intensity": null, "raman_active": false}, {"frequency_cm-1": 98, "symmetry": "T2u", "relative_intensity": null, "raman_active": false}, {"frequency_cm-1": 98, "symmetry": "T1u", "relative_intensity": 2, "raman_active": false}, {"frequency_cm-1": 100, "symmetry": "T2g", "relative_intensity": null, "raman_active": true}, {"frequency_cm-1": 100, "symmetry": "T1g", "relative_intensity": null, "raman_active": false}, {"frequency_cm-1": 104, "symmetry": "A2g", "relative_intensity": null, "raman_active": false}, {"frequency_cm-1": 106, "symmetry": "T1u", "relative_intensity": 18, "raman_active": false}, {"frequency_cm-1": 156, "symmetry": "T1u", "relative_intensity": 100, "raman_active": false}, {"frequency_cm-1": 159, "symmetry": "T2g", "relative_intensity": null, "raman_active": true}, {"frequency_cm-1": 166, "symmetry": "A2u", "relative_intensity": null, "raman_active": false}, {"frequency_cm-1": 173, "symmetry": "Eu", "relative_intensity": null, "raman_active": false}, {"frequency_cm-1": 187, "symmetry": "A1g", "relative_intensity": null, "raman_active": true}, {"frequency_cm-1": 191, "symmetry": "T2g", "relative_intensity": null, "raman_active": true}, {"frequency_cm-1": 208, "symmetry": "Eg", "relative_intensity": null, "raman_active": true}, {"frequency_cm-1": 215, "symmetry": "T2u", "relative_intensity": null, "raman_active": false}, {"frequency_cm-1": 222, "symmetry": "T1u", "relative_intensity": 28, "raman_active": false}, {"frequency_cm-1": 230, "symmetry": "A1g", "relative_intensity": null, "raman_active": true, "motion": "stretches Ge–Ge"}, {"frequency_cm-1": 233, "symmetry": "A2u", "relative_intensity": null, "raman_active": false}, {"frequency_cm-1": 233, "symmetry": "T2g", "relative_intensity": null, "raman_active": true, "motion": "stretches Ge–Ge"}, {"frequency_cm-1": 241, "symmetry": "A2u", "relative_intensity": null, "raman_active": false, "motion": "stretches Ge–Ge"}, {"frequency_cm-1": 244, "symmetry": "T1g", "relative_intensity": null, "raman_active": false, "motion": "stretches Ge–Ge"}, {"frequency_cm-1": 246, "symmetry": "T1u", "relative_intensity": 5, "raman_active": false, "motion": "stretches Ge–Ge"}, {"frequency_cm-1": 261, "symmetry": "Eu", "relative_intensity": null, "raman_active": false, "motion": "stretches Ge–Ge"}, {"frequency_cm-1": 268, "symmetry": "T2u", "relative_intensity": null, "raman_active": false, "motion": "stretches Ge–Ge"}, {"frequency_cm-1": 268, "symmetry": "A1g", "relative_intensity": null, "raman_active": true, "motion": "stretches Ge–Ge"}, {"frequency_cm-1": 270, "symmetry": "T1u", "relative_intensity": 33, "raman_active": false, "motion": "stretches Ge–Ge"}, {"frequency_cm-1": 272, "symmetry": "Eu", "relative_intensity": null, "raman_active": false, "motion": "stretches Ge–Ge"}, {"frequency_cm-1": 273, "symmetry": "Eg", "relative_intensity": null, "raman_active": true, "motion": "stretches Ge–Ge"}, {"frequency_cm-1": 275, "symmetry": "T2g", "relative_intensity": null, "raman_active": true, "motion": "stretches Ge–Ge"}, {"frequency_cm-1": 278, "symmetry": "T2g", "relative_intensity": null, "raman_active": true, "motion": "stretches Ge–Ge"}, {"frequency_cm-1": 280, "symmetry": "T1g", "relative_intensity": null, "raman_active": false, "motion": "stretches Ge–Ge"}, {"frequency_cm-1": 281, "symmetry": "T1u", "relative_intensity": 0, "raman_active": false, "motion": "stretches Ge–Ge"}, {"frequency_cm-1": 281, "symmetry": "A1u", "relative_intensity": null, "raman_active": false, "motion": "stretches Ge–Ge"}, {"frequency_cm-1": 284, "symmetry": "Eg", "relative_intensity": null, "raman_active": true, "motion": "stretches Ge–Ge"}, {"frequency_cm-1": 285, "symmetry": "T2u", "relative_intensity": null, "raman_active": false, "motion": "stretches Ge–Ge"}, {"frequency_cm-1": 287, "symmetry": "T2g", "relative_intensity": null, "raman_active": true, "motion": "stretches Ge–Ge"}]}, "measured": ["Measured on Ge (diamond, Fd-3m): zone-centre LO phonon 9.02 THz.", "Measured on Ge (diamond, Fd-3m): zone-centre LO phonon 299 cm⁻¹ (298 K, bulk reference value, Raman).", "Measured on Ge (diamond, Fd-3m): zone-centre LO phonon 300 cm⁻¹ (degenerate with TO)."], "structure": {"origin_choice": 2, "cell": {"a": 15.249}, "sites": [["Ge", "8a", 0.125, 0.125, 0.125], ["Ge", "32e", 0.2169, 0.2169, 0.2169], ["Ge", "96g", 0.0674, 0.0674, 0.3704]], "relaxed_in": "r²SCAN", "starting_structure": "a calculated one from the Materials Project"}, "ground_state": {"method": "r²SCAN", "program": "dft", "energy_above_hull_meV_per_atom": 45, "magnetic_order": "none"}, "notes_on_the_results": {"notes": ["By symmetry, the optical modes are 3A1g + 4Eg + 8T2g, seen in Raman spectra alone; 7T1u, seen in infrared spectra alone; and A1u + A2g + 3A2u + 4Eu + 5T1g + 5T2u, seen in neither.", "A flat surface's strongest phonon polariton, at which the permittivity is −1, lies at 156 cm⁻¹.", "The lines are at their harmonic, transverse frequencies. Stability away from Γ wasn't calculated. Intensities are areas, averaged over directions and for a mole of the formula as it's written. A relative one has the largest as 100, and is null where symmetry forbids the line.", "The remaining notes are on the crystal's structure and ground state.", "Another structure of this formula, a measured one (COD 9011999) in space group Fd-3m too but with its atoms arranged differently, lies 44 meV per atom below the crystal.", "At its size, the gap in r²SCAN is typically 20 to 40% too narrow, by our tests, and can be under half the real one."]}, "run_times": {"this_property": ["r²SCAN DFPT Γ-point phonons, permittivity and Born charges with their ground state (34 atoms, 3×3×3 k-mesh, 4×4×4 k-mesh for the density and further k-points of its own for the field's response): 4.8 min on 16 vCPUs (AMD EPYC)."]}}